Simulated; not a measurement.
{"material": "amorphous Zr₀.₉Sc₀.₁O₁.₉₅ on GaN", "family": "amorphous insulators on GaN and silicon carbide", "design": {"channel": "GaN", "host": "Zr", "guest": "Sc", "share": 0.1, "nitrogen": 0}, "what": "one cell of amorphous Zr₀.₉Sc₀.₁O₁.₉₅", "formula": "Sc4Zr31O68", "method": "Quenched from the melt with the learned potential PET-MAD, which also gave the vibrations, and relaxed with its cell in r²SCAN (our DFT code). The gap with vibrations is from one snapshot, so its difference from the gap at rest is noisy. A gap is at Γ. It passes over one filled level for every 20 anions, and up to as many empty ones that are spread over fewer than ten atoms. The optical permittivity is from r²SCAN in VASP.", "check_against_measurements": {"summary": "Barriers for holes were compared with 18 photoemission values from three groups, mostly of simple oxides on GaN. A change of insulator within one group's values was 0.63 eV off, against 1.03 eV for predicting no change, but among the metal oxides alone it was hardly better than predicting no change. Barriers for electrons failed the same check (1.6 eV off, no better than no change), and oxynitrides, the interface's own dipole and the other properties are unchecked.", "properties": {"barrier for holes": {"bar": "missed, with an error in a change of 0.63 eV, where 0.5 was allowed and predicting no change gives 1.03", "least_change_taken_as_resolved": "0.65 eV"}}, "failed": {"barrier for electrons": "an error in a change of 1.63 eV, against a bar of 0.50 and 1.60 for predicting no change"}}, "known_limit": "Against 12 measured cases on GaN and SiC, ten of this method's conduction edges were within about 0.8 eV, as often high as low. MgO's was about 3 eV too low, and that of an oxide of Al and Ti 1.5 eV too high. So a change in the barrier for electrons between insulators was no better than predicting none.", "caveats": ["By our own rule, a cell is partly crystallised if its cations' strongest Bragg peak is over half a perfect crystal's. Glassy ones have 0.15 to 0.4 of it, and some lie between.", "The hybrid's gaps of these glasses can miss those of real films by about 2 eV either way. Silica's is 9.9 eV against a measured 8.9 (Afanas'ev and Stesmans, 2000), and MgO's barriers on GaN are 2.3 eV for holes and 0.1 for electrons, against a measured 1.2 and 2.8 (Supardan and colleagues, 2019)."], "quench_ps": 13.8, "partly_crystallised": false, "density_g_cm3": 5.001, "optical_permittivity_zz": 4.287, "gap_ev": {"r2scan": 4.258, "hse06": 5.333, "dielectric_dependent_pbe0": 5.941, "dielectric_dependent_pbe0_with_vibrations": 5.669}, "cations": {"Sc": {"anions_around": 6.25, "median_bond_angstrom": 2.116}, "Zr": {"anions_around": 6.516, "median_bond_angstrom": 2.121}}, "largest_force_left_ev_angstrom": 0.024, "structure_from_learned_potential": {"lattice_angstrom": [[11.082, 0.0, 0.0], [0.0, 11.082, 0.0], [0.0, 0.0, 11.082]], "sites_fractional": [["O", 0.8832, 0.5944, 0.3635], ["Zr", 0.2882, 0.4392, 0.3798], ["Zr", 0.6179, 0.889, 0.845], ["O", 0.8485, 0.7383, 0.6727], ["Zr", 0.9969, 0.8403, 0.7274], ["O", 0.4776, 0.9454, 0.7455], ["O", 0.9193, 0.4911, 0.8553], ["Zr", 0.4382, 0.3554, 0.9274], ["O", 0.5535, 0.0156, 0.9783], ["O", 0.7121, 0.0462, 0.8051], ["Zr", 0.4256, 0.1094, 0.7231], ["O", 0.754, 0.5146, 0.6845], ["O", 0.8897, 0.6719, 0.1084], ["O", 0.17, 0.8578, 0.7957], ["Zr", 0.6206, 0.3572, 0.6783], ["Zr", 0.1575, 0.9998, 0.9225], ["O", 0.922, 0.281, 0.5099], ["O", 0.3704, 0.8069, 0.4991], ["Zr", 0.0647, 0.5909, 0.415], ["O", 0.987, 0.7152, 0.8747], ["O", 0.966, 0.0284, 0.1089], ["Zr", 0.3027, 0.6138, 0.1468], ["O", 0.4483, 0.3264, 0.3168], ["O", 0.8107, 0.0554, 0.3932], ["O", 0.602, 0.1524, 0.37], ["O", 0.3184, 0.615, 0.7938], ["O", 0.8499, 0.182, 0.9414], ["O", 0.2735, 0.4299, 0.1936], ["O", 0.9646, 0.5428, 0.5726], ["O", 0.423, 0.5664, 0.3252], ["Zr", 0.4326, 0.9032, 0.0886], ["Zr", 0.4871, 0.6402, 0.8945], ["Zr", 0.6799, 0.9948, 0.272], ["O", 0.7069, 0.132, 0.1421], ["O", 0.2606, 0.9484, 0.3233], ["O", 0.3417, 0.3048, 0.7372], ["O", 0.78, 0.28, 0.7222], ["Zr", 0.3059, 0.478, 0.6727], ["O", 0.0924, 0.4235, 0.3665], ["Zr", 0.7971, 0.6289, 0.5371], ["O", 0.6742, 0.352, 0.2638], ["O", 0.9756, 0.9758, 0.8636], ["O", 0.9136, 0.2464, 0.278], ["O", 0.5989, 0.3156, 0.0357], ["O", 0.8445, 0.4023, 0.0814], ["Zr", 0.6683, 0.1546, 0.9535], ["Sc", 0.1763, 0.2688, 0.8127], ["O", 0.1336, 0.427, 0.7177], ["O", 0.4466, 0.5175, 0.0302], ["Zr", 0.9771, 0.5209, 0.0287], ["Zr", 0.5774, 0.468, 0.3738], ["O", 0.3327, 0.7364, 0.9986], ["Zr", 0.7809, 0.7168, 0.2628], ["Zr", 0.9387, 0.9323, 0.4543], ["O", 0.1098, 0.1757, 0.9732], ["Zr", 0.0657, 0.2364, 0.3973], ["O", 0.5424, 0.2057, 0.6068], ["O", 0.7837, 0.8781, 0.1658], ["Zr", 0.8774, 0.116, 0.7624], ["Zr", 0.2425, 0.9339, 0.4941], ["O", 0.6208, 0.83, 0.3223], ["O", 0.1269, 0.166, 0.2214], ["O", 0.0806, 0.0586, 0.4466], ["O", 0.0582, 0.3668, 0.0868], ["Zr", 0.7744, 0.2462, 0.3951], ["Zr", 0.2223, 0.2799, 0.1044], ["O", 0.0104, 0.8622, 0.299], ["O", 0.9108, 0.9842, 0.6376], ["Sc", 0.6839, 0.4673, 0.0961], ["O", 0.6185, 0.6258, 0.4693], ["Zr", 0.1229, 0.9689, 0.2065], ["Zr", 0.5395, 0.2189, 0.1962], ["O", 0.2262, 0.5479, 0.5201], ["Sc", 0.1858, 0.704, 0.9], ["Zr", 0.9397, 0.4018, 0.6894], ["Zr", 0.4774, 0.7363, 0.3806], ["O", 0.3969, 0.2279, 0.0756], ["O", 0.0128, 0.2329, 0.7378], ["O", 0.6852, 0.3795, 0.4986], ["O", 0.1496, 0.5898, 0.0387], ["Zr", 0.789, 0.6426, 0.8294], ["O", 0.434, 0.4181, 0.5269], ["O", 0.2613, 0.0962, 0.8075], ["Zr", 0.9151, 0.8546, 0.03], ["O", 0.1011, 0.8514, 0.0468], ["O", 0.2588, 0.3666, 0.9442], ["O", 0.2484, 0.2684, 0.439], ["O", 0.6114, 0.7157, 0.7738], ["Sc", 0.4312, 0.2164, 0.4684], ["O", 0.5442, 0.2295, 0.8314], ["O", 0.5448, 0.7929, 0.9867], ["O", 0.7859, 0.8215, 0.9037], ["O", 0.506, 0.4682, 0.7854], ["O", 0.2742, 0.9929, 0.0672], ["O", 0.0808, 0.8318, 0.5527], ["O", 0.8171, 0.7937, 0.4392], ["Zr", 0.9447, 0.2181, 0.0956], ["O", 0.6553, 0.5881, 0.2339], ["O", 0.4041, 0.7693, 0.2138], ["O", 0.5034, 0.0245, 0.2105], ["O", 0.3461, 0.073, 0.5565], ["O", 0.1896, 0.6361, 0.2926], ["O", 0.6728, 0.5706, 0.9483]]}, "structure_after_r2scan": {"lattice_angstrom": [[11.125, -0.044, 0.158], [-0.044, 10.977, -0.312], [0.158, -0.312, 11.147]], "sites_fractional": [["O", 0.8906, 0.6, 0.3731], ["Zr", 0.2824, 0.4491, 0.3742], ["Zr", 0.6174, 0.884, 0.8421], ["O", 0.8431, 0.7397, 0.684], ["Zr", 0.0029, 0.8313, 0.7215], ["O", 0.4944, 0.9393, 0.7277], ["O", 0.9158, 0.4867, 0.8599], ["Zr", 0.4513, 0.356, 0.9454], ["O", 0.546, 0.0174, 0.975], ["O", 0.7177, 0.0391, 0.8056], ["Zr", 0.4302, 0.0985, 0.7128], ["O", 0.7585, 0.5091, 0.6905], ["O", 0.8897, 0.6677, 0.1056], ["O", 0.1715, 0.8492, 0.7914], ["Zr", 0.6286, 0.3506, 0.6881], ["Zr", 0.1585, 0.9975, 0.9205], ["O", 0.922, 0.2864, 0.5117], ["O", 0.3731, 0.809, 0.482], ["Zr", 0.0677, 0.6097, 0.4317], ["O", 0.9837, 0.7147, 0.8721], ["O", 0.9639, 0.0296, 0.1059], ["Zr", 0.302, 0.6155, 0.1491], ["O", 0.4402, 0.3192, 0.3314], ["O", 0.8154, 0.0575, 0.3902], ["O", 0.6145, 0.1567, 0.3652], ["O", 0.3201, 0.6159, 0.7998], ["O", 0.8496, 0.1831, 0.942], ["O", 0.2719, 0.4277, 0.1886], ["O", 0.9663, 0.5479, 0.5808], ["O", 0.4281, 0.5638, 0.3233], ["Zr", 0.4221, 0.906, 0.0921], ["Zr", 0.4834, 0.6371, 0.8949], ["Zr", 0.6816, 0.9997, 0.2673], ["O", 0.7067, 0.1318, 0.1352], ["O", 0.2589, 0.9278, 0.2977], ["O", 0.3238, 0.2886, 0.6814], ["O", 0.7832, 0.2722, 0.7266], ["Zr", 0.2996, 0.4789, 0.6712], ["O", 0.0891, 0.4328, 0.3671], ["Zr", 0.7947, 0.6292, 0.5439], ["O", 0.6686, 0.3596, 0.27], ["O", 0.9767, 0.9695, 0.8597], ["O", 0.9084, 0.2547, 0.2765], ["O", 0.6036, 0.3187, 0.0452], ["O", 0.8457, 0.4023, 0.0879], ["Zr", 0.6664, 0.1527, 0.954], ["Sc", 0.1804, 0.2598, 0.7958], ["O", 0.1304, 0.4301, 0.7272], ["O", 0.4428, 0.5254, 0.0365], ["Zr", 0.9794, 0.516, 0.0291], ["Zr", 0.57, 0.4679, 0.3908], ["O", 0.3239, 0.7424, 0.0091], ["Zr", 0.7955, 0.7261, 0.2728], ["Zr", 0.9352, 0.938, 0.4517], ["O", 0.1055, 0.1739, 0.9625], ["Zr", 0.0608, 0.2496, 0.3907], ["O", 0.5419, 0.2081, 0.6041], ["O", 0.7841, 0.8754, 0.1644], ["Zr", 0.8841, 0.1117, 0.7678], ["Zr", 0.2427, 0.9255, 0.4716], ["O", 0.637, 0.8406, 0.3368], ["O", 0.1239, 0.1738, 0.2154], ["O", 0.0832, 0.0532, 0.4147], ["O", 0.0608, 0.3651, 0.0828], ["Zr", 0.7716, 0.2519, 0.3965], ["Zr", 0.2219, 0.2722, 0.0926], ["O", 0.9929, 0.8565, 0.2873], ["O", 0.9299, 0.9797, 0.6359], ["Sc", 0.6894, 0.4764, 0.1076], ["O", 0.6182, 0.6297, 0.4798], ["Zr", 0.1126, 0.9763, 0.2102], ["Zr", 0.539, 0.2203, 0.2047], ["O", 0.2211, 0.5538, 0.5291], ["Sc", 0.1814, 0.7064, 0.9084], ["Zr", 0.943, 0.4009, 0.6886], ["Zr", 0.494, 0.7371, 0.3715], ["O", 0.4008, 0.2327, 0.0848], ["O", 0.0162, 0.2287, 0.7283], ["O", 0.6829, 0.3839, 0.5067], ["O", 0.1501, 0.5882, 0.0398], ["Zr", 0.7894, 0.6373, 0.8386], ["O", 0.4275, 0.4346, 0.5268], ["O", 0.2709, 0.0898, 0.8069], ["Zr", 0.9139, 0.852, 0.0276], ["O", 0.1011, 0.852, 0.039], ["O", 0.2744, 0.3476, 0.9296], ["O", 0.233, 0.281, 0.4429], ["O", 0.6115, 0.7036, 0.7774], ["Sc", 0.3996, 0.2394, 0.4977], ["O", 0.5405, 0.2246, 0.8336], ["O", 0.5345, 0.7972, 0.9811], ["O", 0.7777, 0.8197, 0.9134], ["O", 0.4999, 0.4556, 0.7919], ["O", 0.2683, 0.0073, 0.066], ["O", 0.0843, 0.8149, 0.5325], ["O", 0.819, 0.7967, 0.4569], ["Zr", 0.9415, 0.2207, 0.0945], ["O", 0.6629, 0.6018, 0.2474], ["O", 0.4227, 0.7645, 0.2095], ["O", 0.5042, 0.0249, 0.2126], ["O", 0.3408, 0.0653, 0.548], ["O", 0.1986, 0.6352, 0.3046], ["O", 0.6693, 0.5649, 0.9535]]}, "run_times": ["r²SCAN and HSE06 on the channel's crystal in our DFT code (4 atoms): 11 s on 16 vCPUs (Intel Xeon).", "melt, quench and vibrations of the glass with PET-MAD, 6 runs (103 atoms): 1,187 to 2,094 s each on 4 vCPUs (AMD EPYC, Intel Xeon).", "r²SCAN relaxation of the glass in our DFT code, 6 runs (103 atoms): 127 to 1,680 s each on 16 vCPUs (AMD EPYC, Intel Xeon).", "levels of the glass in our DFT code, once with HSE06 and twice with dielectric-dependent PBE0, 6 runs (103 atoms): 206 to 635 s each on 16 vCPUs (AMD EPYC, Intel Xeon).", "melt and quench of the insulator on the channel with PET-MAD, 10 runs (283 atoms): 643 to 2,051 s each on 16 vCPUs (AMD EPYC, Intel Xeon).", "r²SCAN relaxation of the stack in our DFT code, 10 runs (373 atoms): 354 to 1,559 s each on 16 vCPUs (AMD EPYC, Intel Xeon)."]}